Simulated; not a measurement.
{"formula": "Ag2GeF6", "space_group": "P2_1/c", "property": "relaxed structure and formation energy", "method": {"name": "r²SCAN", "program": "dft", "known_error": "On oxides and halides in our tests, it missed measured formation enthalpies by 0.07 eV per atom and volumes by 1% on average. Its competing phases and elements may have used any of our builds. Put on one zero, their energies agreed within 0.13 meV per atom in nine of ten, but about one magnetic run in fifty ended in another state."}, "notes": ["The hull is built from a list of measured and predicted phases of these elements, in the same method. Most of those were relaxed by a learned potential and then loosely by DFT, which in a few left the potential's cell as it was.", "In our tests the cohesive energies of 22 transition metals missed by 0.4 eV per atom on average, and a compound carries its elements' errors in proportion.", "A label such as F1 counts that element's sites, in the structure's order.", "The formation energy is relative to fcc Ag, diamond Ge and F₂ molecules.", "r²SCAN puts Cu's and Ag's filled d levels too high, so such a compound's gap is typically 1 to 2 eV too narrow, and can close."], "structure": {"cell": {"a": 5.761, "b": 5.705, "c": 9.54, "beta": 125.2}, "sites": [["Ag", "4e", 0.2754, 0.044, 0.761], ["Ge", "2a", 0, 0, 0], ["F", "4e", 0.1223, 0.0342, 0.2206], ["F", "4e", 0.2257, 0.7463, 0.0575], ["F", "4e", 0.2871, 0.1852, 0.0399]], "relaxed_in": "r²SCAN", "before_relaxation": {"source": "a calculated one from the Open Quantum Materials Database", "space_group": "P2_1/c", "cell": {"a": 5.445, "b": 5.436, "c": 9.247, "beta": 125.35}, "sites": [["Ag", "4e", 0.2556, 0.0224, 0.7514], ["Ge", "2a", 0, 0, 0], ["F", "4e", 0.1911, 0.0041, 0.2387], ["F", "4e", 0.218, 0.729, 0.0222], ["F", "4e", 0.2925, 0.1983, 0.0235]]}}, "values": {"formation_energy_eV_per_atom": -2.048, "energy_above_hull_meV_per_atom": 6, "cohesive_energy_eV_per_atom": 3.7, "band_gap_eV": 2.65, "gap_is_direct": false, "least_direct_gap_eV": 2.7, "density_g_per_cm3": 5.22, "volume_Å3_per_atom": 14.23, "magnetic_order": "none", "dimensions_of_bonding": 3, "is_polar": false, "nearest_neighbours_Å": {"Ge–F": 1.8, "Ag–F": 2.44}, "neighbours": {"Ag": "7 F at 2.44 to 2.74 Å [1 more F at 2.96 Å]", "Ge": "6 F (2 at 1.80 and 4 at 1.81 Å) [GeF₆ octahedron]", "F1": "1 Ge at 1.80 Å and 2 Ag at 2.44 and 2.52 Å", "F2": "1 Ge at 1.81 Å and 2 Ag at 2.44 and 2.64 Å", "F3": "1 Ge at 1.81 Å and 3 Ag (1 at 2.48, 1 at 2.65 and 1 at 2.74 Å)"}, "shortest_distances_of_other_pairs_Å": {"Ag–Ge": 3.31, "Ag–Ag": 3.76}, "lowest_mixture_of_other_formulas": [{"formula": "Ag3GeF7", "space_group": "Cm", "share_of_atoms": 0.611, "formation_energy_eV_per_atom": -1.865, "structure_is_from": "Alexandria"}, {"formula": "AgGeF5", "space_group": "C2/c", "share_of_atoms": 0.389, "formation_energy_eV_per_atom": -2.251, "structure_is_from": "Alexandria"}], "energy_above_that_mixture_meV_per_atom": -33}, "notes_on_the_results": {"notes": ["DFT reaches this structure both by itself and after a learned potential has taken the relaxation's first steps. No distortion of lower symmetry was looked for, except any that an order of spins or orbitals brings, so the crystal may be unstable against one.", "Through its 7 F, Ag shares edges with 3 Ag and 3 Ge, and corners with 4 Ag and 1 Ge. Through its 6 F, Ge shares edges with 6 Ag, and corners with 2 Ag.", "The crystal lies 6 meV per atom above another structure of this formula, one from Alexandria in space group P2_1/c too but with its atoms arranged differently. That structure has a formation energy of −2.054 eV per atom and 13.3 Å³ per atom, and is listed with 18 atoms in its primitive cell. On its own mesh of k-points, that structure's gap is 2.4 eV in r²SCAN.", "The relaxed crystal is itself among the listed phases, one from Alexandria.", "No moments survive from a start with parallel spins.", "The band gap is indirect, from the zone-boundary point k = (0.5, 0, 0) to Γ. The least direct gap lies at Γ. Here k is in the reciprocal axes of the conventional cell."]}, "run_times": {"relaxation_and_ground_state": ["The learned potential PET-MAD, first guess at the structure, which DFT may not use (18 atoms): 20 s on 4 vCPUs (AMD EPYC).", "r²SCAN single point, 2 runs (18 atoms, 36 k-points, spin-polarised): 9 to 14 s each on 4 vCPUs (AMD EPYC).", "r²SCAN relaxation, 3 runs (18 atoms): from 11 s (36 k-points, 7 steps) to 12 s (36 k-points, 9 steps) on 16 vCPUs (AMD EPYC), summing to 34 s.", "r²SCAN relaxation (18 atoms, 24 k-points, 6 steps): 16 s on 4 vCPUs (AMD EPYC).", "r²SCAN single point with band energies (18 atoms, 36 k-points, bands at 97 k-points): 10 s on 16 vCPUs (AMD EPYC).", "r²SCAN single point with band energies (18 atoms, 36 k-points, bands at 20 k-points): 12 s on 4 vCPUs (AMD EPYC).", "Together these used 16 vCPU-minutes."]}}